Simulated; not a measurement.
{"formula": "AgF", "space_group": "Pm-3m", "property": "effective masses", "method": {"name": "HSE06 with spin–orbit coupling and without phonons, as the bare bands' conductivity masses, averaged over each edge's carriers at 300 K", "program": "dft", "known_error": "We have no test on bands so narrow, and in our tests on 15 crystals without moments and with gaps over 1 eV, HSE06's electron masses were typically 10% from the measured ones, while holes' are less sure."}, "notes": ["The remaining notes are on the crystal's structure and ground state.", "r²SCAN puts Cu's and Ag's filled d levels too high, so such a compound's gap is typically 1 to 2 eV too narrow, and can close."], "caution": "Some of these results are doubtful; see the notes after them.", "structure": {"cell": {"a": 2.976}, "sites": [["Ag", "1a", 0, 0, 0], ["F", "1b", 0.5, 0.5, 0.5]], "relaxed_in": "r²SCAN", "starting_structure": "a calculated one from the Materials Cloud three-dimensional crystals database, as copied in the data set Massive Atomic Diversity"}, "values": {"electron_mass_mₑ": 0.36, "electron_density_of_states_mass_mₑ": 0.36, "effective_density_of_conduction_states_at_300_K_per_cm3": 5.4e+18, "hole_mass_mₑ": 3.0, "hole_density_of_states_mass_mₑ": 4.3, "effective_density_of_valence_states_at_300_K_per_cm3": 2.2e+20}, "ground_state": {"method": "r²SCAN", "program": "dft", "energy_above_hull_meV_per_atom": 14, "magnetic_order": "none"}, "notes_on_the_results": {"notes": ["Electrons at 300 K, from the DFT code's levels in HSE06, with spin–orbit coupling. The sums are on a k-mesh of 97,336 points, which is filled where there are carriers. HSE06's levels were found at 21 distinct points, and give a gap of 1.18 eV. The electrons lie in one valley at Γ.", "Over all their valleys, the conductivity mass is 0.36 mₑ in all directions. The density-of-states mass is 0.36 mₑ, and so the complexity factor is 1.0, which is that mass over the conductivity mass's harmonic mean in all three directions, both unrounded, to the power 3/2. Among the calculated states within 0.1 eV of the edge, the next band lies at least 16.84 eV higher at the same wavevector.", "Holes at 300 K, from the DFT code's levels in HSE06, with spin–orbit coupling. The sums are on a k-mesh of 8,000 points, which is filled where there are carriers. HSE06's levels were found at 74 distinct points, and give a gap of 1.18 eV. The holes lie in one valley at R. Another maximum is 0.26 eV further from the gap, in three valleys at X.", "Over all their valleys, the conductivity mass is 3.05 mₑ in all directions. The density-of-states mass is 4.31 mₑ, and so the complexity factor is 1.7, which is that mass over the conductivity mass's harmonic mean in all three directions, both unrounded, to the power 3/2. Among the calculated states within 0.1 eV of the edge, the next band lies at least 0.03 eV lower at the same wavevector.", "Real carriers in bands so narrow often hop as small polarons, which are left out.", "The remaining notes are on the crystal's structure and ground state.", "The crystal lies 14 meV per atom above another structure of this formula, one from our own calculations in space group P6_3/mmc."]}, "run_times": {"this_property": ["HSE06 single point with band energies (2 atoms, 9×9×9 k-mesh, bands at 3 k-points): 25 s on 16 vCPUs (Intel Xeon).", "r²SCAN single point with band energies, 2 runs (2 atoms, 7×7×7 k-mesh, bands at 42 k-points): 1 to 2 s each on 4 vCPUs.", "HSE06+SOC single point with band energies, 16 runs (2 atoms, 7×7×7 k-mesh): from 14 s (bands at 2 k-points) to 3.4 min (bands at 13 k-points) on 16 vCPUs, summing to 13 min.", "Together these used 3.7 vCPU-hours."]}}